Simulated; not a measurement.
{"formula": "RbNdTe2", "space_group": "R-3m", "property": "relaxed structure and formation energy", "method": {"name": "r²SCAN+rVV10", "program": "our DFT code", "known_error": "On compounds with a large volume per atom in our tests, it missed measured formation enthalpies by 0.06 eV per atom and volumes by 1.7% on average. Its competing phases and elements may have used one too. Put on one zero, their energies agreed within 0.13 meV per atom in nine of ten, but about one magnetic run in fifty ended in another state."}, "notes": ["A learned potential took the relaxation's first steps, and DFT finished it. No distortion of lower symmetry was looked for, except any that an order of spins or orbitals brings, so the crystal may be unstable against one.", "The values with spin–orbit coupling rest on a further run, with no atom moved. All the others leave it out. In our tests on six compounds, our DFT code and VASP differed by 0.01 eV per atom on average in the coupling's effect on the formation energy.", "The hull is built from a list of measured and predicted phases of these elements, in the same method. Most of those were relaxed by a learned potential and then loosely by DFT, which in a few left the potential's cell as it was.", "The formation energy is relative to bcc Rb, double hcp Nd and trigonal Te.", "Nd is calculated as trivalent, with its 4f electrons held in the core, so their moment and levels are left out. Its PAW file is pslibrary's, regenerated with an added f projector that was set by agreement with VASP.", "Holding 4f in the core leaves false steps in formation energy from one lanthanide to the next. The energy above the hull mostly cancels these steps. A frozen 4f shell overstates the lanthanides' contraction. In our r²SCAN tests against measured cells, insulators' volumes were typically 2% too large with Pr or Nd and 1 to 2% too small with Dy to Tm, against 0.5% too large with Y, La or Lu.", "The gap in r²SCAN+rVV10 is typically 20 to 30% too narrow, by our tests.", "With spin–orbit coupling a gap in r²SCAN+rVV10 is usually too narrow, so it needn't be nearer the real one than the gap without.", "Its values with spin–orbit coupling are our DFT code's without it, plus the changes that VASP finds in r²SCAN, since our DFT code can't add it with our PAW files that hold 4f electrons in the core."], "caution": "Some of these results are doubtful; see the notes after them.", "values": {"formation_energy_eV_per_atom": -1.672, "energy_above_hull_meV_per_atom": 0, "band_gap_eV": 1.54, "gap_is_direct": false, "least_direct_gap_eV": 2.25, "density_g_per_cm3": 5.18, "volume_Å3_per_atom": 38.85, "magnetic_order_without_4f_moments": "none", "formation_energy_with_spin_orbit_eV_per_atom": -1.658, "band_gap_with_spin_orbit_eV": 1.25, "least_direct_gap_with_spin_orbit_eV": 2.04, "dimensions_of_bonding": 3, "is_polar": false, "nearest_neighbours_Å": {"Nd–Te": 3.19, "Rb–Te": 3.63}, "neighbours": {"Rb": "6 Te at 3.63 Å [RbTe₆ octahedron, angles 79 to 101°]", "Nd": "6 Te at 3.19 Å [NdTe₆ octahedron]", "Te": "3 Nd at 3.19 Å and 3 Rb at 3.63 Å"}, "lowest_mixture_of_other_formulas": [{"formula": "Nd2Te3", "space_group": "Pnma", "share_of_atoms": 0.625, "formation_energy_eV_per_atom": -1.743, "structure_is_from": "the Materials Project"}, {"formula": "Rb2Te", "space_group": "Pnma", "share_of_atoms": 0.375, "formation_energy_eV_per_atom": -1.198, "structure_is_from": "the Materials Project"}], "energy_above_that_mixture_meV_per_atom": -133}, "measured": ["Measured at an unlisted temperature: a = 4.598 Å and c = 25.365 Å (Stöwe et al., Zeitschrift für anorganische und allgemeine Chemie 629, 1925, 2003; COD 1535176). The relaxed volume is 0.4% larger. In the measured cell, the relaxed fractional coordinates put every atom within 0.02 Å of its measured place.", "Measured: volume 38.70 Å³/atom (diffraction)."], "structure": {"cell": {"a": 4.608, "c": 25.35}, "sites": [["Rb", "3a", 0, 0, 0], ["Nd", "3b", 0, 0, 0.5], ["Te", "6c", 0, 0, 0.2361]], "relaxed_in": "r²SCAN+rVV10", "before_relaxation": {"source": "a measured one from the Crystallography Open Database", "space_group": "R-3m", "cell": {"a": 4.598, "c": 25.365}, "sites": [["Rb", "3a", 0, 0, 0], ["Nd", "3b", 0, 0, 0.5], ["Te", "6c", 0, 0, 0.2353]]}}, "notes_on_the_results": {"notes": ["Through its 6 Te, Nd shares edges with 6 Nd. That count leaves out Rb.", "Another structure of this formula, one built by analogy with a form of RbYTe₂, in space group P6_3/mmc, lies 4 meV per atom above the crystal, which counts as a tie, and has nearly the same volume.", "The relaxed crystal is itself among the listed phases, one from the Materials Project, and the Materials Project or the COD lists a sample in its space group.", "No moments survive from a start with parallel spins.", "The band gap is indirect, from Γ to the zone-boundary point k = (0, 0.5, 1). The least direct gap lies at the zone-boundary point k = (0, 0.5, 1). Here k is in the reciprocal axes of the conventional cell.", "In VASP's r²SCAN, the gap with spin–orbit coupling is 1.28 eV, against 1.57 eV without it. Its band edges weren't searched for again with spin–orbit coupling, so its gap with that may be too wide."]}, "run_times": {"relaxation_and_ground_state": ["Our DFT code, r²SCAN+rVV10 single point (4 atoms, 64 k-points, spin-polarised): 8 s on 4 vCPUs (AMD EPYC).", "Our DFT code, r²SCAN+rVV10 relaxation, 2 runs (4 atoms): 8 s (64 k-points, 6 steps) and 12 s (256 k-points, 3 steps) on 4 vCPUs (AMD EPYC).", "Our DFT code, r²SCAN+rVV10 single point with band energies, 2 runs (4 atoms, 64 k-points): 7 s (bands at 48 k-points) and 7 s (bands at 14 k-points) on 4 vCPUs (AMD EPYC)."]}}